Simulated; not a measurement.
{"formula": "CaNbGe3", "space_group": "P6_3/mmc", "property": "plasma frequency and Fermi velocity", "method": {"name": "r²SCAN", "program": "The DFT code and BoltzTraP2 26.3.1", "known_error": "In our tests on 28 metals, its plasma frequencies missed the measured ones by 13% in the median and were mostly too high, most of all in the magnets Fe and FeSn, at 1.7 and 2.6 times the measured."}, "notes": ["BoltzTraP2 interpolated the bands from 576 irreducible k-points. The sums over the Fermi surface are at 300 K, without spin–orbit coupling. The plasma frequency is Drude's, unscreened. All electrons are taken to have one mean free path λ, which isn't calculated. Correlations that make electrons heavier are left out."], "structure": {"cell": {"a": 6.302, "c": 5.936}, "sites": [["Ca", "2c", "1/3", "2/3", 0.25], ["Nb", "2a", 0, 0, 0], ["Ge", "6h", 0.7998, 0.5996, 0.25]], "relaxed_in": "r²SCAN", "starting_structure": "a calculated one from the Alexandria database"}, "values": {"plasma_frequency_eV": 3.07, "rms_fermi_velocity_1e5_m_per_s": 5.4, "resistivity_times_mean_free_path_1e-16_ohm_m2": 29.7, "lowest_plasma_frequency_eV": 2.87, "highest_plasma_frequency_eV": 3.17, "resistivity_times_mean_free_path_along_best_axis_1e-16_ohm_m2": 29.0, "resistivity_times_mean_free_path_along_worst_axis_1e-16_ohm_m2": 31.2}, "ground_state": {"method": "r²SCAN", "program": "dft", "energy_above_hull_meV_per_atom": 80, "magnetic_order": "none"}, "notes_on_the_results": {"notes": ["The plasma frequency is 3.17 eV in the ab plane and 2.87 along c, with a root mean square of 3.07. On their own k-mesh, these sums have 0.25 states per eV and atom at the Fermi level.", "The resistivity times λ is 29.0 × 10⁻¹⁶ Ω m² in the ab plane and 31.2 along c, with a harmonic mean of 29.7."]}, "run_times": {"this_property": ["r²SCAN single point with band energies (10 atoms, 7×7×7 k-mesh, bands at 50 k-points): 24 s on 4 vCPUs (Intel Xeon).", "r²SCAN single point with band energies, 6 runs (10 atoms, 7×7×7 k-mesh): from 8 s (bands at 96 k-points) to 29 s (bands at 320 k-points) on 16 vCPUs, summing to 88 s.", "BoltzTraP2, band interpolation and Boltzmann transport, 4 runs (10 atoms, 4 bands): from 4 s (50 irreducible k-points) to 8 s (576 irreducible k-points) on 4 vCPUs (AMD EPYC), summing to 23 s.", "Together these used 27 vCPU-minutes."]}}